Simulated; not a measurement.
{"formula": "Fe4Zn", "space_group": "I4/m", "property": "Bader charges", "method": {"name": "r²SCAN, with Bader's analysis of the density", "program": "our DFT code", "known_error": "In our tests on over 100 crystals, our DFT code's and VASP's mean charges of an element differed by 0.01 e in the median, and by about 0.3 e at most, in perchlorates, where our DFT code's match a calculation with all the electrons."}, "notes": ["A Bader charge is not an oxidation state: in a salt it's usually smaller, and in an alloy it also counts how the atoms share the space.", "Our own script averages the atoms' charges, and gives any maximum of the density on a bond between two like atoms of a non-metal or metalloid to those atoms.", "Electrons between the atoms, as in an electride, count as an atom's unless the density has a maximum there.", "The remaining notes are on the crystal's structure and ground state.", "r²SCAN puts the magnetic metals Cr, Fe and Co too low in energy beside many of their compounds, so one that has been made can seem unstable, most of all where that element is among its competing phases.", "r²SCAN can give a metal moments that are too large, or that the real one lacks, and can choose the wrong order."], "caution": "The crystal's structure or ground state is in some doubt; see the notes after the results.", "values": {"mean_charges_e": {"Fe": 0.04, "Zn": -0.15}, "mean_basin_volumes_Å3": {"Fe": 12.0, "Zn": 12.6}}, "structure": {"cell": {"a": 6.367, "c": 2.995}, "sites": [["Fe", "8h", 0.1944, 0.399, 0], ["Zn", "2a", 0, 0, 0]], "relaxed_in": "r²SCAN", "starting_structure": "a calculated one from the Alexandria database"}, "ground_state": {"method": "r²SCAN", "program": "our DFT code", "energy_above_hull_meV_per_atom": 31, "magnetic_order": "ferromagnetic"}, "notes_on_the_results": {"notes": ["The remaining notes are on the crystal's structure and ground state.", "The crystal's relaxation moved far from the starting structure."]}, "run_times": {"this_property": ["Our DFT code, r²SCAN single point with Bader charges (5 atoms, 1,536 k-points, spin-polarised): 1.8 min on 4 vCPUs (Intel Xeon)."]}}